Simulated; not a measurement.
{"formula": "LaGaTe2", "space_group": "P2_1/m", "property": "point defect", "of": {"defect": "Sb on Te's site", "site": ["Te", "2e", 0.7241, 0.25, 0.9306]}, "method": {"name": "r²SCAN+rVV10 supercell at one k-point, searched from several starting structures in PBEsol, corrected for its size, and set against HSE06's band edges", "program": "VASP 6.6.1, with our DFT code for the band edges and the permittivity, and pydefect 0.10.1 for the correction", "known_error": "Twenty-four acceptors' levels were 0.26 eV from measured ones on average, and mostly too deep; formation energies were 0.5 eV off for Schottky and Frenkel pairs, nearly all in halides, and a like calculation of neutral oxygen vacancies was 0.8 eV off."}, "notes": ["Charges from +1 to −1 were calculated, in a supercell of 48 atoms whose images lie 11.0 Å apart. There, at one mean-value k-point, away from Γ, VASP relaxed eleven defect structures with PBEsol, and then, with r²SCAN+rVV10, the best at each charge that the defect held. A relaxation stops, often at its first step in the second functional, once it is predicted to gain under 4 meV more in the first or 8 meV in the second, and that gain is counted. One that runs out of steps may have up to 50 meV left. The size correction (after Kumagai and Oba) uses a static permittivity of 20 to 39 by axis. Of two sites it is on the one that is lowest at a charge of −1, by 0.22 eV in PBEsol. Its other charges were started only there, and on another site its levels may differ.", "Only the nearest neighbours are listed, so longer bonds may be left out.", "The remaining notes are on the crystal's structure and ground state.", "The gap in r²SCAN+rVV10 is typically 20 to 30% too narrow, by our tests."], "caution": "Some of these results are doubtful; see the notes after them.", "structure": {"cell": {"a": 6.293, "b": 4.503, "c": 8.839, "beta": 110.32}, "sites": [["La", "2e", 0.1359, 0.25, 0.2919], ["Ga", "2e", 0.2663, 0.25, 0.8125], ["Te", "2e", 0.7043, 0.25, 0.4207], ["Te", "2e", 0.7241, 0.25, 0.9306]], "relaxed_in": "r²SCAN+rVV10", "starting_structure": "a calculated one from the Alexandria database"}, "values": {"host_band_gap_eV": 1.52, "stable_charges": [1, -1], "further_charges_may_be_stable": true, "transition_levels": [{"charges": "+1/-1", "above_valence_band_eV": 0.13, "below_conduction_band_eV": 1.39}], "formation_energy_with_fermi_level_at_valence_band_top_eV": {"+1": 1.04, "0": 1.25, "-1": 1.3}, "formation_energy_with_fermi_level_in_mid_gap_eV": 0.54, "growth_for_these_energies": {"favours_the_defect": "most", "chemical_potentials_from_elements_at_0_K_eV": {"Sb": -0.41, "Te": -0.83}, "in_equilibrium_with": ["the phases into which the crystal would decompose, in its place", "solid GaTe from the Materials Project", "solid GaSb from the Materials Project"]}}, "ground_state": {"method": "r²SCAN+rVV10", "program": "our DFT code", "energy_above_hull_meV_per_atom": 23, "magnetic_order": "none"}, "notes_on_the_results": {"notes": ["Aligned by the mean electrostatic potential, HSE06's valence-band top lies 0.10 eV below r²SCAN+rVV10's, and its conduction-band bottom 0.15 eV above r²SCAN+rVV10's, whose gap is 1.27 eV with the supercell's settings. These values leave out spin–orbit coupling, which narrows the ground state's gap by 0.06 eV. Unless it is said below, a deep level stays put while those edges move, so its depth changes by that edge's shift.", "The level (+1/−1) takes more than one electron at once, but there the charge 0 lies 0.08 eV higher, so near that a negative U isn't shown.", "At a charge of −1, it has 3 Ga at 2.69 to 2.96 Å and 2 La at 3.24 Å, where Te had 3 Ga at 2.70 to 3.18 Å and 2 La at 3.30 Å. At a charge of +1, it has 3 Ga at 2.75 to 3.03 Å and 2 La at 3.30 Å, where Te had 3 Ga at 2.70 to 3.18 Å and 2 La at 3.30 to 3.34 Å, and lies 0.3 Å off the site.", "These energies put the crystal 23 meV per atom above its competing phases of other formulas, which is within the functional's error, so it is taken as level with them, which narrows the chemical potentials' range or fixes them.", "Much of the conduction-band bottom lies on La, whose 4f levels r²SCAN+rVV10 misplaces, so the defect's levels are less sure than usual.", "With the Fermi level less than 0.22 eV below the conduction-band bottom its energy is below zero, so it would form until it had pushed the Fermi level back."]}, "run_times": {"this_property": ["Our DFT code, r²SCAN single point, 2 runs (8 atoms): 6 s (36 k-points) and 18 s (160 k-points) on 4 vCPUs (Intel Xeon).", "Our DFT code, r²SCAN single point with band energies, 4 runs (8 atoms, 36 k-points): from 8 s (bands at 20 k-points) to 18 s (bands at 110 k-points) on 4 vCPUs, summing to 52 s.", "Our DFT code, r²SCAN single point with band energies (8 atoms, 36 k-points, bands at 46 k-points): 5 s on 16 vCPUs (AMD EPYC).", "Our DFT code, HSE06 single point with band energies (8 atoms, 72 k-points, bands at 6 k-points): 4.0 min on 16 vCPUs (Intel Xeon).", "Our DFT code, r²SCAN single point with band energies (8 atoms, 96 k-points, bands at 4 k-points): 7 s on 4 vCPUs (AMD EPYC 9R45).", "Our DFT code, r²SCAN DFPT Γ-point phonons, permittivity and Born charges with their ground state (8 atoms, 96 k-points, 288-point k-mesh for the density and further k-points of its own for the field's response): 99 s on 16 vCPUs (AMD EPYC).", "pydefect, finite-size charge corrections, 12 runs: 2 to 4 s each on 4 vCPUs, summing to 35 s.", "Its runs, timed or not, include those on the perfect crystal, and any on an element, but not those behind its hull of competing phases."]}}